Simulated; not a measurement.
{"formula": "C4H12Cl2PdS2", "space_group": "P2_1/c", "property": "orbital make-up of the electronic states", "method": {"name": "r²SCAN+rVV10, with Löwdin's projections of the states", "program": "our DFT code", "known_error": "In our tests on 61 crystals, our DFT code and VASP agreed within 0.05 eV on a centre and 1 point on a share nine times in ten, but another choice of orbitals often changes a share by 10 to 60% of itself, and typically moves a centre by 0.1 eV, or by 0.3 for an early metal's d and 0.7 for a metal's p."}, "notes": ["Our DFT code projects the states on free atoms' orbitals, made orthogonal by Löwdin's method, and our own script averages over energy, so counts and shares are approximate.", "A shell's centre is the mean energy of the middle 80% of its filled states, over all its element's atoms, and its marks are the means around their 10% and 90% points. Its count includes its share of the bonds, so a formally empty shell has one too.", "Energies are from the valence-band top, and states are counted down to −12 eV, or −17 for C 2p, S 3p and Cl 3p. A shell may have gaps between its marks, so its centre is a mean and needn't be a level. Weight in a distant band can pull a mark far out, and the centre too.", "The shares of the highest filled and the lowest empty state are means over any states that are degenerate with them. Those within 0.3 eV can differ, since a flatter band nearby can outweigh that state.", "The rest of the states lies in shells that aren't named, such as most elements' outer s, or in no orbital, as between the atoms. Most metals' empty p shells aren't projected on, so their neighbours' counts and shares take in part of that weight.", "The remaining notes are on the crystal's structure and ground state.", "In a crystal of molecules, the gap in r²SCAN+rVV10 was typically 35 to 45% narrower than by G₀W₀ in our tests."], "structure": {"cell": {"a": 8.326, "b": 5.886, "c": 11.051, "beta": 120.11}, "sites": [["Pd", "2a", 0, 0, 0], ["C", "4e", 0.2123, 0.0515, 0.6846], ["C", "4e", 0.3079, 0.0602, 0.3435], ["H", "4e", 0.1025, 0.5627, 0.1128], ["H", "4e", 0.2636, 0.5973, 0.8697], ["H", "4e", 0.2923, 0.5302, 0.2863], ["H", "4e", 0.3012, 0.1003, 0.6429], ["H", "4e", 0.3675, 0.1752, 0.433], ["H", "4e", 0.4051, 0.0269, 0.307], ["S", "4e", 0.1048, 0.1997, 0.2082], ["Cl", "4e", 0.2995, 0.5486, 0.5422]], "relaxed_in": "r²SCAN+rVV10", "starting_structure": "a measured one from the Crystallography Open Database"}, "values": {"filled_shells": {"Pd 4d": {"electrons_per_atom": 8.9, "centre_eV": -1.68, "lower_mark_eV": -4.2, "upper_mark_eV": -0.1}, "C 2p": {"electrons_per_atom": 3.4, "centre_eV": null, "lower_mark_eV": null, "upper_mark_eV": -3.0}, "H 1s": {"electrons_per_atom": 0.6, "centre_eV": -5.18, "lower_mark_eV": -8.9, "upper_mark_eV": -2.9}, "S 3p": {"electrons_per_atom": 4.0, "centre_eV": null, "lower_mark_eV": null, "upper_mark_eV": -0.8}, "Cl 3p": {"electrons_per_atom": 5.5, "centre_eV": -1.7, "lower_mark_eV": -3.8, "upper_mark_eV": -0.2}}, "shares_within_0.3_eV_of_the_valence_band_top_percent": {"Pd 4d": 47, "Cl 3p": 44, "S 3p": 4, "C 2p": 2, "H 1s": 1, "the rest": 3}, "shares_within_0.3_eV_of_the_conduction_band_bottom_percent": {"Pd 4d": 38, "S 3p": 26, "Cl 3p": 25, "H 1s": 3, "C 2p": 1, "the rest": 7}, "shares_of_the_highest_filled_state_percent": {"Pd 4d": 48, "Cl 3p": 48, "C 2p": 1, "S 3p": 1, "the rest": 2}, "shares_of_the_lowest_empty_state_percent": {"Pd 4d": 40, "S 3p": 26, "Cl 3p": 21, "H 1s": 4, "the rest": 8}}, "ground_state": {"method": "r²SCAN+rVV10", "program": "our DFT code", "energy_above_hull_meV_per_atom": 23, "magnetic_order": "none"}, "notes_on_the_results": {"notes": ["Part of C 2p lies far down, among the s bands, which pull its lower mark down to −7.5 eV, and can pull its centre too, which comes out at −5.04 eV, so neither is given as a value.", "Part of S 3p lies far down, among the s bands, which pull its lower mark down to −8.8 eV, and can pull its centre too, which comes out at −3.58 eV, so neither is given as a value."]}, "run_times": {"this_property": ["Our DFT code, r²SCAN+rVV10 single point with density of states (42 atoms, 60 k-points, 420-point k-mesh for the density of states): 50 s on 16 vCPUs (AMD EPYC)."]}}